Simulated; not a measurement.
{"formula": "NbPN3", "space_group": "Amm2", "property": "plasma frequency and Fermi velocity", "method": {"name": "r²SCAN", "program": "The DFT code and BoltzTraP2 26.3.1", "known_error": "In our tests on 28 metals, its plasma frequencies missed the measured ones by 13% in the median and were mostly too high, most of all in the magnets Fe and FeSn, at 1.7 and 2.6 times the measured."}, "notes": ["BoltzTraP2 interpolated the bands from 1218 irreducible k-points. The sums over the Fermi surface are at 300 K, without spin–orbit coupling. The plasma frequency is Drude's, unscreened. All electrons are taken to have one mean free path λ, which isn't calculated. Correlations that make electrons heavier are left out."], "caution": "Some of these results are doubtful; see the notes after them.", "values": {"plasma_frequency_eV": 2.11, "rms_fermi_velocity_1e5_m_per_s": 4.06, "resistivity_times_mean_free_path_1e-16_ohm_m2": 45.6, "lowest_plasma_frequency_eV": 0.64, "highest_plasma_frequency_eV": 3.52, "resistivity_times_mean_free_path_along_best_axis_1e-16_ohm_m2": 16.5, "resistivity_times_mean_free_path_along_worst_axis_1e-16_ohm_m2": 412}, "structure": {"cell": {"a": 2.805, "b": 5.462, "c": 9.004}, "sites": [["Nb", "2a", 0, 0, 0], ["P", "2b", 0.5, 0, 0.3355], ["N", "2a", 0, 0, 0.2287], ["N", "4e", 0.5, 0.2484, 0.4304]], "relaxed_in": "r²SCAN", "starting_structure": "a calculated one from the Alexandria database"}, "ground_state": {"method": "r²SCAN", "program": "dft", "energy_above_hull_meV_per_atom": 61, "magnetic_order": "none"}, "notes_on_the_results": {"notes": ["The plasma frequency is 3.52 eV along a, 0.71 along c and 0.64 along b, with a root mean square of 2.11. On their own k-mesh, these sums have 0.14 states per eV and atom at the Fermi level.", "The resistivity times λ is 16.5 × 10⁻¹⁶ Ω m² along a, 347 along c and 412 along b, with a harmonic mean of 45.6.", "Its free electrons move almost only along one direction. Such a metal often opens a gap by a Peierls distortion, which needs a larger cell or less symmetry than the relaxation allows."]}, "run_times": {"this_property": ["r²SCAN single point with band energies, 4 runs (5 atoms, 600 k-points): from 19 s (bands at 180 k-points) to 31 s (bands at 472 k-points) on 4 vCPUs (Intel Xeon), summing to 1.7 min.", "r²SCAN single point with band energies (5 atoms, 600 k-points, bands at 1,218 k-points): 12 s on 16 vCPUs (Intel Xeon).", "BoltzTraP2, band interpolation and Boltzmann transport, 3 runs (5 atoms, 1 band): from 3 s (180 irreducible k-points) to 9 s (1,218 irreducible k-points) on 4 vCPUs (AMD EPYC), summing to 15 s.", "Together these used 11 vCPU-minutes."]}}